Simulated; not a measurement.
{"formula": "Sc9Zr4Al11", "space_group": "Cmmm", "property": "electric field gradients and quadrupole couplings", "method": {"name": "r²SCAN", "program": "dft", "known_error": "In our tests on 74 crystals, none a known magnet or with a U, 83 quadrupole couplings lay typically 10% from the measured ones, but small ones can be far off, and in four salts with nearly degenerate d orbitals Fe's Mössbauer splittings were mostly 1.6 to 3 times too large."}, "notes": ["The gradients are for atoms at rest. Vzz is the tensor's principal value of largest size. A coupling is the size of eQVzz/h, for the isotope's tabulated quadrupole moment Q (Stone, IAEA, INDC(NDS)-0833, 2021). A site's number counts its element's sites in the structure's order."], "caution": "Some of these results are doubtful; see the notes after them.", "values": {"sites": {"Sc1": {"Vzz_1e21_V_per_m2": -1.58, "asymmetry": 0.79, "isotope": "45Sc", "quadrupole_coupling_size_MHz": 8.42, "highest_NQR_line_MHz": 1.68}, "Sc2": {"Vzz_1e21_V_per_m2": 0.46, "asymmetry": 0.43, "isotope": "45Sc", "quadrupole_coupling_size_MHz": 2.47, "highest_NQR_line_MHz": 0.519}, "Sc3": {"Vzz_1e21_V_per_m2": -0.91, "asymmetry": 0.72, "isotope": "45Sc", "quadrupole_coupling_size_MHz": 4.84, "highest_NQR_line_MHz": 0.98}, "Zr": {"Vzz_1e21_V_per_m2": -2.79, "asymmetry": 0.7, "isotope": "91Zr", "quadrupole_coupling_size_MHz": 11.9, "highest_NQR_line_MHz": 3.29}, "Al1": {"Vzz_1e21_V_per_m2": -1.42, "asymmetry": 0.14, "Vzz_axis": "along a", "isotope": "27Al", "quadrupole_coupling_size_MHz": 5.04, "highest_NQR_line_MHz": 1.5}, "Al2": {"Vzz_1e21_V_per_m2": -2.31, "asymmetry": 0.17, "Vzz_axis": "along a", "isotope": "27Al", "quadrupole_coupling_size_MHz": 8.18, "highest_NQR_line_MHz": 2.44}, "Al3": {"Vzz_1e21_V_per_m2": -1.67, "asymmetry": 0.68, "Vzz_axis": "along a", "isotope": "27Al", "quadrupole_coupling_size_MHz": 5.91, "highest_NQR_line_MHz": 1.65}, "Al4": {"Vzz_1e21_V_per_m2": -2.2, "asymmetry": 0.27, "Vzz_axis": "along a", "isotope": "27Al", "quadrupole_coupling_size_MHz": 7.8, "highest_NQR_line_MHz": 2.31}, "Al5": {"Vzz_1e21_V_per_m2": -2.32, "asymmetry": 0.16, "Vzz_axis": "at 75° to its shortest bond (to Al)", "isotope": "27Al", "quadrupole_coupling_size_MHz": 8.23, "highest_NQR_line_MHz": 2.46}}}, "structure": {"cell": {"a": 16.821, "b": 18.515, "c": 3.044}, "sites": [["Sc", "2a", 0, 0, 0], ["Sc", "8p", 0.1195, 0.4124, 0], ["Sc", "8p", 0.1197, 0.2428, 0], ["Zr", "8p", 0.1491, 0.0831, 0], ["Al", "2c", 0.5, 0, 0.5], ["Al", "4h", 0.2642, 0, 0.5], ["Al", "4j", 0, 0.1422, 0.5], ["Al", "4j", 0, 0.3301, 0.5], ["Al", "8q", 0.2437, 0.3254, 0.5]], "relaxed_in": "r²SCAN", "starting_structure": "a calculated one from the Alexandria database"}, "ground_state": {"method": "r²SCAN", "program": "dft", "energy_above_hull_meV_per_atom": 84, "magnetic_order": "ferrimagnetic", "kind_of_order_is_decided_in_this_method": false}, "notes_on_the_results": {"notes": ["By Löwdin's projections, Al2's p orbital along the axis of Vzz holds 0.93 electrons, and the two across it 0.76 each on average; Al4's p orbital along the axis of Vzz holds 0.98 electrons, and the two across it 0.79 each on average; Al5's p orbital along the axis of Vzz holds 0.96 electrons, and the two across it 0.76 each on average. These counts move charge from anions to cations, so they compare only between sites with like neighbours, and to about 0.03 electron. In our tests an imbalance of under 0.2 electron followed the gradient poorly.", "At Sc1, Sc2, Sc3 and Zr, a coarser mesh of k-points may change the gradient by up to a quarter, or by 0.04 × 10²¹ V/m² where it is small.", "The gradients are those of the magnetic state, whose order, uneven filling of the orbitals or slight distortion can give a site a gradient or an asymmetry that the structure's symmetry forbids. Where it makes a site's atoms differ, the largest is given. Vzz runs from +0.44 to +0.46 at Sc2 and from −0.91 to −0.86 at Sc3. An NQR line leaves out the hyperfine field of that order, which would split it.", "The remaining notes are on the crystal's structure and ground state.", "The magnetic order is undecided, since the lowest states are too close to rank with confidence. DFT often gives a metal weak moments that the real one lacks, so this one's may not be real."]}, "run_times": {"this_property": ["r²SCAN single point with electric field gradients, 2 runs (24 atoms, spin-polarised): 85 s (180 k-points) and 3.7 min (408 k-points) on 16 vCPUs.", "r²SCAN single point (24 atoms, 180 k-points, spin-polarised): 2.2 min on 16 vCPUs (Intel Xeon).", "Together these used 2.0 vCPU-hours."]}}